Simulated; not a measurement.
{"formula": "Sr2B2S5", "space_group": "P1", "property": "effective masses", "method": {"name": "r²SCAN+rVV10 without spin–orbit coupling or phonons, as the bare bands' conductivity masses, averaged over each edge's carriers at 300 K", "program": "The DFT code and BoltzTraP2 26.3.1", "known_error": "In our tests against HSE06 with spin–orbit coupling, r²SCAN's mean masses were 8% off for the electrons of 12 semiconductors and 13% off for the holes of nine, which were mostly too light."}, "notes": ["A carrier's mass is the harmonic mean over directions.", "The distance to the next band is the least at one k-point, among the states within 0.1 eV of the edge.", "Coordinates of k are in the reciprocal axes of the conventional cell.", "The remaining notes are on the crystal's structure and ground state.", "The gap in r²SCAN+rVV10 is typically 20 to 30% too narrow, by our tests."], "values": {"electron_mass_mₑ": 2.6, "electron_masses_by_direction_mₑ": {"at 7° from [1−10]": 1.3, "at 22° from the normal to the bc plane": 3.5, "at 3° from c": 7.5}, "electron_density_of_states_mass_mₑ": 3.8, "effective_density_of_conduction_states_at_300_K_per_cm3": 1.9e+20, "conduction_bottom_at": "zone-boundary point k = (0, 0, 0.5)", "distance_to_the_next_conduction_band_eV": 0.73, "hole_mass_mₑ": 1.1, "hole_masses_by_direction_mₑ": {"at 3° from [011]": 0.52, "at 20° from [110]": 2.0, "at 28° from the normal to the bc plane": 4.8}, "hole_density_of_states_mass_mₑ": 2.3, "effective_density_of_valence_states_at_300_K_per_cm3": 8.6e+19, "valence_top_at": "near k = (0.19, −0.04, 0.04)", "distance_to_the_next_valence_band_eV": 0.22}, "structure": {"cell": {"a": 5.571, "b": 6.089, "c": 7.949, "alpha": 100.59, "beta": 106.74, "gamma": 113.4}, "sites": [["Sr", "1a", 0, 0, 0], ["Sr", "1a", 0.3558, 0.8007, 0.4307], ["B", "1a", 0.2128, 0.2669, 0.5973], ["B", "1a", 0.2888, 0.6614, 0.9748], ["S", "1a", -0.0006, 0.9701, 0.6177], ["S", "1a", -0.029, 0.4783, 0.0048], ["S", "1a", 0.3414, 0.2895, 0.4144], ["S", "1a", 0.3698, 0.5913, 0.7661], ["S", "1a", 0.5559, 0.971, 0.1396]], "relaxed_in": "r²SCAN+rVV10", "starting_structure": "a calculated one from the Alexandria database"}, "ground_state": {"method": "r²SCAN+rVV10", "program": "dft", "energy_above_hull_meV_per_atom": 80, "magnetic_order": "none"}, "run_times": {"this_property": ["r²SCAN+rVV10 single point with band energies, 5 runs (9 atoms, 48 k-points): from 10 s (bands at 282 k-points) to 20 s (bands at 320 k-points) on 16 vCPUs (AMD EPYC), summing to 67 s.", "r²SCAN+rVV10 single point with band energies (9 atoms, 48 k-points, bands at 1 k-point): 13 s on 4 vCPUs (AMD EPYC).", "BoltzTraP2, band interpolation and Boltzmann transport (9 atoms, 4 bands, 636 irreducible k-points): 13 s on 4 vCPUs (AMD EPYC).", "Together these used 20 vCPU-minutes."]}}